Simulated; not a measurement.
{"formula": "Au3Sb", "space_group": "Pm-3m", "property": "electric field gradients and quadrupole couplings", "method": {"name": "r²SCAN", "program": "dft", "known_error": "These runs use's own PAW data, which differ from the ground state's."}, "notes": ["The gradients are for atoms at rest. Vzz is the tensor's principal value of largest size. A coupling is the size of eQVzz/h, for the isotope's tabulated quadrupole moment Q (Stone, IAEA, INDC(NDS)-0833, 2021).", "Spin–orbit coupling is left out, which can move the gradients at and beside Au and Sb. In our tests it moved some heavy elements' by next to nothing, and Bi's in Bi₂Se₃ by over half."], "structure": {"cell": {"a": 4.269}, "sites": [["Au", "3c", 0, 0.5, 0.5], ["Sb", "1a", 0, 0, 0]], "relaxed_in": "r²SCAN", "starting_structure": "a calculated one from the Alexandria database"}, "values": {"sites": {"Au": {"Vzz_1e21_V_per_m2": -5.9, "asymmetry": 0.0, "Vzz_axis": "along ⟨100⟩", "isotope": "197Au", "quadrupole_coupling_size_MHz": 78.0, "highest_NQR_line_MHz": 39.0}, "Sb": {"Vzz_1e21_V_per_m2": 0.0}}}, "ground_state": {"method": "r²SCAN", "program": "dft", "energy_above_hull_meV_per_atom": 144, "magnetic_order": "none"}, "notes_on_the_results": {"notes": ["Among the atoms of Au, Vzz lies along 3 different directions.", "By Löwdin's projections in the DFT code, Au's d orbitals hold 9.75 electrons, and dxy + dx²−y² − (dxz + dyz)/2 − dz² is −0.03, with z along the axis of Vzz. These counts move charge from anions to cations, so they compare only between sites with like neighbours, and to about 0.03 electron. A positive imbalance makes Vzz more positive, but uneven p orbitals, which aren't counted, often outweigh it.", "The gradient at Au is less sure than the known error says. Those of linear gold(I) were 11 to 38% too small, and those of square-planar gold(III) up to 1.9 mm/s off, most of all where the measured one is near zero.", "The remaining notes are on the crystal's structure and ground state.", "Another structure of this formula, one from Alexandria in space group Pnma, lies 74 meV per atom below the crystal."]}, "run_times": {"this_property": ["r²SCAN single point with electric field gradients (4 atoms, 13,500 k-points): 59 s on 4 vCPUs (Intel Xeon).", "r²SCAN single point with electric field gradients on a coarser k-mesh as a check (4 atoms, 5,324 k-points): 12 s on 4 vCPUs (Intel Xeon).", "r²SCAN single point (4 atoms, 2,916 k-points): 18 s on 4 vCPUs (Intel Xeon).", "Together these used 5.9 vCPU-minutes."]}}